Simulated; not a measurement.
{"formula": "Y5SbTe4", "space_group": "I4/mmm", "property": "band gap", "method": {"name": "HSE06, without phonons or spin–orbit coupling, but for the values that name the coupling", "program": "dft", "known_error": "In our tests HSE06 closed several narrow gaps, of up to 0.3 eV, and an optical one of 0.75 eV. A zero can also be false where the real crystal has a lower symmetry."}, "notes": ["The calculation keeps the crystal's symmetry, so it could miss a gap that needs orbitals or charges to order, or atoms to pair."], "values": {"band_gap_eV": 0.0, "band_gap_with_spin_orbit_eV": 0.0}, "structure": {"cell": {"a": 4.305, "c": 31.462}, "sites": [["Y", "2a", 0, 0, 0], ["Y", "4e", 0, 0, 0.2098], ["Y", "4e", 0, 0, 0.4062], ["Sb", "2b", 0, 0, 0.5], ["Te", "4e", 0, 0, 0.1032], ["Te", "4e", 0, 0, 0.307]], "relaxed_in": "r²SCAN+rVV10", "starting_structure": "a calculated one from the Alexandria database"}, "ground_state": {"method": "r²SCAN+rVV10", "program": "dft", "energy_above_hull_meV_per_atom": 22, "band_gap_eV": 0.0, "band_gap_with_spin_orbit_eV": 0.0, "magnetic_order": "none"}, "notes_on_the_results": {"notes": ["When HSE06 is made self-consistent with spin–orbit coupling, there is still no gap."]}, "run_times": {"this_property": ["HSE06 single point with band energies (10 atoms, 49 k-points, bands at 10 k-points): 3.3 min on 16 vCPUs (AMD EPYC).", "r²SCAN+SOC single point with band energies (10 atoms, 128 k-points, with a search for the band edges over many further k-points): 26 s on 16 vCPUs (AMD EPYC).", "HSE06+SOC single point with band energies (10 atoms, 49 k-points, bands at 3 k-points): 2.4 min on 32 vCPUs (AMD EPYC).", "r²SCAN single point, 2 runs (10 atoms): 9 s (49 k-points) and 18 s (288 k-points) on 4 vCPUs.", "r²SCAN single point with band energies (10 atoms, 243 k-points, bands at 91 k-points): 10 s on 16 vCPUs (AMD EPYC).", "Together these used 2.4 vCPU-hours."]}}